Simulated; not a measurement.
{"formula": "CaH2P2O7", "space_group": "C2/c", "property": "Seebeck coefficient against doping and temperature", "of": {"carriers": "holes"}, "method": {"name": "Boltzmann equation at a constant relaxation time, on r²SCAN's bands with spin–orbit coupling", "program": "The DFT code and BoltzTraP2 26.3.1", "known_error": "In our only tests with gaps over 1 eV in r²SCAN, on three oxides and TiCoSb, whose gaps reach 2.2 eV, it fell short of all 14 measured coefficients, typically by a third. Our checks add no k-points between the lines that a note describes, so a value can occasionally be off by several times what they show, above all where many bands cross near an edge, as in a supercell."}, "notes": ["Each mass is that of one parabolic band with as many holes and the same conductivity or Seebeck coefficient.", "The values without an axis are for grains of all orientations side by side. In so low a symmetry the axes are the conductivity's principal ones, which are found anew at each doping and temperature.", "While one sign of carrier conducts, the coefficient depends on how the relaxation time changes with energy, and not on its length. The second set of values has scattering in proportion to the density of states, which in doped crystals missed measurements by more, nearly always falling short, and sometimes had the wrong sign.", "Doping only moves the Fermi level in the static crystal's bands, which is crude at 10²¹ per cm³. Phonon drag and polarons are left out, and whether the crystal can be so doped or so heated isn't calculated.", "The remaining notes are on the crystal's structure and ground state.", "The gap in r²SCAN is typically 20 to 30% too narrow, by our tests."], "caution": "Some of these results are doubtful; see the notes after them.", "values": {"net_doping_per_cm3": [1e+18, 1e+19, 1e+20, 1e+21], "seebeck_coefficient_microvolt_per_K": {"300 K": [764, 565, 367, 173], "600 K": [825, 626, 428, 230], "900 K": [855, 656, 458, 259]}, "seebeck_coefficient_with_scattering_by_density_of_states_microvolt_per_K": {"300 K": [731, 533, 335, 143], "600 K": [800, 602, 403, 207], "900 K": [839, 641, 442, 245]}, "seebeck_coefficient_by_axis_microvolt_per_K": {"best conducting": {"300 K": [761, 563, 365, 170], "600 K": [818, 620, 422, 223], "900 K": [848, 650, 451, 253]}, "second": {"300 K": [768, 569, 371, 177], "600 K": [832, 633, 435, 238], "900 K": [860, 662, 464, 265]}, "third": {"300 K": [759, 561, 364, 172], "600 K": [834, 635, 437, 242], "900 K": [883, 684, 486, 290]}}, "conductivity_over_relaxation_time_1e18_per_ohm_m_s": {"300 K": [0.0051, 0.051, 0.51, 4.7], "600 K": [0.0034, 0.034, 0.34, 3.2], "900 K": [0.0025, 0.025, 0.25, 2.4]}, "conductivity_over_relaxation_time_by_axis_1e18_per_ohm_m_s": {"best conducting": {"300 K": [0.0086, 0.086, 0.85, 7.7], "600 K": [0.0055, 0.055, 0.55, 5.1], "900 K": [0.004, 0.04, 0.39, 3.7]}, "second": {"300 K": [0.0064, 0.064, 0.63, 5.9], "600 K": [0.0045, 0.045, 0.44, 4.2], "900 K": [0.0034, 0.034, 0.34, 3.2]}, "third": {"300 K": [0.00049, 0.0049, 0.048, 0.44], "600 K": [0.00033, 0.0033, 0.033, 0.31], "900 K": [0.00027, 0.0027, 0.026, 0.26]}}, "fermi_level_below_the_valence_band_top_eV": {"300 K": [-0.17, -0.12, -0.05, 0.01], "600 K": [-0.4, -0.28, -0.17, -0.04], "900 K": [-0.65, -0.47, -0.29, -0.11]}, "conductivity_mass_in_electron_masses": {"300 K": [5.5, 5.5, 5.5, 6.0], "600 K": [8.2, 8.2, 8.2, 8.8], "900 K": [11, 11, 11, 12]}, "seebeck_mass_in_electron_masses": {"300 K": [8.1, 8.1, 8.1, 7.5], "600 K": [6.5, 6.5, 6.5, 6.2], "900 K": [5.5, 5.5, 5.5, 5.3]}, "highest_power_factor_over_relaxation_time_1e10_W_per_m_K2_s": {"300 K": 14, "600 K": 17, "900 K": 16}, "doping_at_that_power_factor_per_cm3": {"300 K": 9e+20, "600 K": 1e+21, "900 K": 1e+21}, "seebeck_coefficient_at_that_power_factor_microvolt_per_K": {"300 K": 182, "600 K": 230, "900 K": 259}, "gap_of_these_bands_eV": 6.53}, "structure": {"cell": {"a": 7.355, "b": 8.094, "c": 9.81, "beta": 100.97}, "sites": [["Ca", "4a", 0, 0, 0], ["H", "8f", 0.2138, 0.293, 0.1509], ["P", "8f", 0.1643, 0.3849, 0.6907], ["O", "4e", 0, 0.5252, 0.25], ["O", "8f", 0.0918, 0.24, 0.6049], ["O", "8f", 0.1949, 0.1728, 0.174], ["O", "8f", 0.2433, 0.0206, 0.8755]], "relaxed_in": "r²SCAN", "starting_structure": "a calculated one from the Materials Project"}, "ground_state": {"method": "r²SCAN", "program": "dft", "energy_above_hull_meV_per_atom": 0, "magnetic_order": "none"}, "notes_on_the_results": {"notes": ["The holes are so heavy that they may hop rather than move in bands, which the calculation assumes.", "The bands have a gap of 6.53 eV, against a gap of 6.53 eV without spin–orbit coupling.", "Within 0.3 eV of their top, the valence bands have maxima at the zone-boundary point k = (0.5, 0.5, 0) (2 valleys), at Γ (one valley, 0.02 eV lower), at the zone-boundary point k = (0, 0, 0.5) (one valley, 0.07 eV lower), at the zone-boundary point k = (0.5, 0.5, −0.5) (2 valleys, 0.08 eV lower) and further off at other points. Here k is in the reciprocal axes of the conventional cell. Valleys with a barrier of under 15 meV between them count as one. Where two bands cross, the interpolation can make the crossing look like a valley.", "The sums count the calculated bands' states within 1.2 eV of the band edges, with BoltzTraP2's limit on the Fermi function's argument (fd._FD_XMAX) set to 60. For the second set, our script finds the mean squared velocity at each energy in bins of 0.005 meV, on up to eight randomly shifted k-meshes.", "BoltzTraP2 interpolated the bands from 917 k-points that symmetry leaves distinct, and misses further points near the edges by about 1 meV. The crystal's lattice planes lie up to 9.6 Å apart, so each k-point near a band edge was put on a line of 16 across the zone, at right angles to those planes. As a check, the sums were repeated with lines of half as many, and with a Fourier series that is smoother from one line to the next, each time with other random shifts. That changes the given tables of Seebeck coefficients and conductivities by 2% or less, with a coefficient's size taken as at least 86 μV/K and at most 500.", "The highest power factor is sought among the dopings of 10¹⁷ to 10²¹ per cm³ that give the coefficient the carriers' own sign, and leave the Fermi level within 0.5 eV of the gap. At 600 and 900 K it is still rising at one of those limits."]}, "run_times": {"this_property": ["r²SCAN+SOC single point with band energies, 3 runs (24 atoms, 30 k-points): from 24 s (bands at 41 k-points) to 69 s (bands at 160 k-points) on 16 vCPUs (AMD EPYC), summing to 2.0 min.", "r²SCAN+SOC single point with band energies, 3 runs (24 atoms, 30 k-points): from 2.7 min to 5.2 min (both of those: bands at 240 k-points) on 16 vCPUs (Intel Xeon), summing to 11 min.", "BoltzTraP2, band interpolation and Boltzmann transport, 3 runs (24 atoms, 15 bands): from 25 s (463 irreducible k-points) to 34 s (917 irreducible k-points) on 4 vCPUs (Intel Xeon), summing to 88 s.", "BoltzTraP2, band interpolation and search for valleys (24 atoms, 15 bands, 204 irreducible k-points): 3 s on 4 vCPUs (Intel Xeon).", "Together these used 3.6 vCPU-hours."]}}